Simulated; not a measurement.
{"material": "amorphous Al₆₈Y₂₅Si₇ oxide", "family": "silicate glasses and oxynitrides", "design": {"base": "Al", "second": "Si", "second_percent": 7, "third": "Y", "third_percent": 25, "fourth": null, "fourth_percent": 0, "nitrogen": 0}, "nominal_atomic_percent": {"Al": 26.82, "O": 60.55, "Si": 2.76, "Y": 9.86}, "method": "One cell of this glass, which learned potentials quenched from the melt and DFT then relaxed. One cell's values scatter about the glass's. Springs kept the hot anions from pairing. So fast a quench leaves more disorder than a real glass has, and the composition may really crystallise or unmix. VASP then calculated the cells in r²SCAN+rVV10 at one k-point, without spin. A cell counts as relaxed if no force is over 0.15 eV/Å. A learned potential proposes how the ions follow a strain or a field, and directions in which it slides are pinned. That can leave one cell's modulus a fifth too high. The moduli are Voigt's averages, an upper bound. Neighbours are counted within 1.32 times the cation's usual distance to its three nearest anions, and their means are over the cations. The mean bond length averages each kind of bond's median. The formation energy is from the elements' crystals and molecules, whose runs had their own cutoff and k-meshes, with no correction. The electrons' responses are plain r²SCAN's. The spectrum is of independent electrons on a finer mesh, with the empty bands raised by HSE06's shift. Tauc's line is fitted where α is 30,000 to 200,000 per cm, and no gap is given where it ends well below the cells' lowest transitions. The index is at 633 nm, from ε∞ in a finite field, with that spectrum's dispersion.", "check_against_measurements": {"summary": "Against measurements on dense films and bulk glasses of oxides and oxynitrides, this method's mean error, and its root-mean-square error in a change, were: density 1% low and 5% (45 cases); Young's modulus 18% low and 21% (29 cases); index 1% high and 3% (34 cases); dielectric constant κ 3% low and 37% (76 cases); Tauc gap 13% low and 23% (31 cases, and 1 with no value). Over amorphous materials of all sorts, they were 1% high and 2% for 50 bond lengths, and 1% high and 13% for 53 coordination numbers. No formation energy or thermal conductivity was compared.", "properties": {"density": {"bar": "met", "least_change_taken_as_resolved": "12%"}, "Young's modulus": {"bar": "missed, with an error in a change of 21% (23% among films), against a bar of 11% and 64% for predicting no change", "least_change_taken_as_resolved": "26%"}, "refractive index": {"bar": "missed, with an error in a change of 4.1% among films, against a bar of 3.5% and 19% for predicting no change", "least_change_taken_as_resolved": "7%"}, "dielectric constant κ": {"bar": "missed, with an error in a change of 37% (45% among films), against a bar of 15% and 90% for predicting no change", "least_change_taken_as_resolved": "45%"}, "Tauc gap": {"bar": "missed, with an error in a change of 23%, against a bar of 9% and 39% for predicting no change", "least_change_taken_as_resolved": "26%"}, "mean bond length": {"bar": "missed, with an error in a change of 2.7% among films, against a bar of 2% and 22% for predicting no change", "least_change_taken_as_resolved": "4%"}, "mean coordination number": {"bar": "missed, with an error in a change of 13% (15% among films), against a bar of 10% and 69% for predicting no change", "least_change_taken_as_resolved": "17%"}}}, "atoms_in_the_cell": {"Al": 26, "O": 58, "Si": 2, "Y": 10}, "density_g_per_cm3": 3.838, "youngs_modulus_gpa": 147.733, "mean_coordination": 5.105, "mean_bond_length_angstrom": 1.971, "formation_energy_ev_per_atom": -3.418, "static_dielectric_constant": 12.433, "refractive_index": 1.766, "tauc_gap_ev": 6.01, "bulk_modulus_gpa": 121.768, "shear_modulus_gpa": 56.917, "electronic_dielectric_constant": 3.063, "hse06_gap_between_levels_at_gamma_ev": 5.346, "failures": [], "structure_from_the_learned_potential": {"cubic_cell_side_angstrom": 10.376, "positions_angstrom": {"Al": [[5.486, 8.83, 3.924], [6.223, 1.475, 7.352], [5.214, 1.525, 2.317], [7.691, 0.763, 4.006], [4.823, 8.587, 9.694], [4.507, 1.534, 4.901], [0.616, 1.797, 9.729], [1.407, 2.636, 7.1], [9.628, 5.49, 4.872], [5.607, 2.246, 10.121], [1.955, 10.061, 6.031], [2.916, 0.548, 0.275], [2.939, 9.802, 3.43], [7.369, 3.309, 5.184], [3.479, 4.725, 6.072], [7.632, 10.093, 9.361], [5.449, 6.817, 1.599], [0.507, 9.234, 8.831], [6.628, 4.387, 1.003], [6.688, 9.27, 6.356], [2.806, 3.846, 0.224], [3.83, 0.403, 7.767], [8.142, 2.136, 1.151], [4.035, 7.667, 6.765], [4.866, 4.296, 3.67], [2.379, 7.028, 0.289]], "O": [[7.942, 8.073, 6.716], [7.253, 5.771, 8.136], [7.158, 0.006, 7.671], [3.705, 9.904, 9.363], [6.518, 7.834, 2.687], [8.728, 6.847, 1.429], [4.202, 2.681, 3.165], [4.565, 1.096, 0.766], [7.237, 2.737, 6.86], [1.099, 0.093, 9.932], [6.542, 8.836, 9.933], [2.283, 1.13, 7.255], [0.187, 6.653, 5.801], [3.281, 9.243, 6.85], [4.96, 1.708, 8.517], [4.721, 7.478, 8.365], [4.513, 3.74, 0.071], [5.387, 5.19, 2.249], [1.453, 7.812, 9.327], [5.117, 0.516, 6.33], [1.458, 9.071, 4.495], [1.478, 6.879, 1.765], [0.48, 1.561, 3.235], [7.33, 1.273, 10.066], [2.118, 4.227, 7.167], [9.828, 5.577, 9.268], [6.348, 1.867, 4.442], [2.299, 2.225, 10.045], [3.907, 3.04, 5.623], [8.684, 2.762, 4.137], [8.389, 6.62, 4.136], [6.722, 3.68, 9.61], [2.574, 5.455, 9.782], [8.164, 0.766, 2.327], [0.537, 9.442, 7.072], [9.83, 1.827, 0.612], [4.115, 7.583, 0.656], [2.853, 0.721, 4.7], [7.03, 9.605, 4.627], [5.449, 8.065, 5.69], [2.291, 10.277, 1.851], [8.598, 4.633, 5.985], [2.778, 6.576, 6.254], [0.079, 2.615, 8.29], [0.402, 4.987, 3.667], [9.183, 9.199, 9.464], [8.39, 3.997, 1.268], [3.828, 8.197, 3.532], [9.21, 0.535, 5.063], [1.786, 3.925, 1.624], [0.635, 2.612, 5.516], [9.232, 8.779, 3.073], [4.862, 0.086, 3.338], [6.3, 4.549, 4.608], [4.93, 5.367, 6.793], [3.331, 5.049, 4.223], [6.412, 6.113, 0.283], [6.384, 2.637, 1.587]], "Si": [[8.231, 7.548, 2.782], [9.963, 1.874, 4.538]], "Y": [[1.176, 6.101, 7.867], [8.494, 3.941, 8.296], [9.605, 8.667, 5.406], [1.984, 6.849, 4.015], [6.855, 6.176, 6.062], [8.142, 7.102, 9.595], [10.326, 10.341, 1.805], [2.051, 3.139, 3.636], [5.175, 5.27, 8.919], [10.305, 5.145, 1.424]]}}, "structure_relaxed_by_dft": {"cubic_cell_side_angstrom": 10.367, "positions_angstrom": {"Al": [[5.488, 8.816, 3.924], [6.217, 1.47, 7.356], [5.211, 1.516, 2.324], [7.688, 0.762, 4.001], [4.817, 8.583, 9.696], [4.508, 1.537, 4.908], [0.62, 1.807, 9.724], [1.414, 2.631, 7.094], [9.619, 5.478, 4.861], [5.601, 2.241, 10.117], [1.96, 10.039, 6.026], [2.912, 0.547, 0.273], [2.942, 9.788, 3.426], [7.366, 3.309, 5.181], [3.471, 4.732, 6.059], [7.627, 10.086, 9.365], [5.422, 6.812, 1.608], [0.507, 9.232, 8.83], [6.584, 4.386, 1.0], [6.678, 9.265, 6.353], [2.812, 3.849, 0.213], [3.825, 0.386, 7.758], [8.131, 2.147, 1.151], [4.046, 7.632, 6.755], [4.861, 4.281, 3.68], [2.373, 7.023, 0.282]], "O": [[7.938, 8.071, 6.725], [7.249, 5.755, 8.127], [7.151, 0.003, 7.676], [3.697, 9.892, 9.356], [6.514, 7.823, 2.685], [8.713, 6.841, 1.422], [4.195, 2.669, 3.176], [4.555, 1.097, 0.773], [7.223, 2.733, 6.854], [1.101, 0.102, 9.927], [6.531, 8.842, 9.95], [2.285, 1.121, 7.241], [0.18, 6.645, 5.79], [3.29, 9.219, 6.842], [4.946, 1.697, 8.515], [4.727, 7.478, 8.366], [4.522, 3.744, 0.084], [5.359, 5.186, 2.255], [1.444, 7.806, 9.319], [5.123, 0.506, 6.326], [1.463, 9.061, 4.488], [1.468, 6.868, 1.756], [0.481, 1.552, 3.231], [7.325, 1.283, 10.052], [2.124, 4.224, 7.159], [9.82, 5.558, 9.268], [6.342, 1.864, 4.432], [2.307, 2.227, 10.027], [3.963, 3.055, 5.643], [8.675, 2.748, 4.135], [8.387, 6.62, 4.134], [6.711, 3.676, 9.595], [2.59, 5.456, 9.763], [8.158, 0.769, 2.319], [0.541, 9.423, 7.069], [9.822, 1.848, 0.614], [4.097, 7.585, 0.66], [2.862, 0.715, 4.7], [7.028, 9.596, 4.625], [5.448, 8.058, 5.676], [2.291, 10.259, 1.845], [8.597, 4.618, 5.976], [2.759, 6.576, 6.232], [0.083, 2.611, 8.278], [0.397, 4.972, 3.652], [9.176, 9.194, 9.467], [8.357, 4.005, 1.266], [3.832, 8.176, 3.523], [9.201, 0.534, 5.07], [1.783, 3.922, 1.604], [0.646, 2.613, 5.509], [9.222, 8.779, 3.07], [4.86, 0.075, 3.337], [6.303, 4.552, 4.602], [4.909, 5.436, 6.765], [3.32, 5.036, 4.218], [6.384, 6.114, 0.285], [6.368, 2.631, 1.584]], "Si": [[8.219, 7.543, 2.778], [9.96, 1.869, 4.54]], "Y": [[1.173, 6.106, 7.845], [8.489, 3.928, 8.296], [9.598, 8.657, 5.404], [1.978, 6.842, 4.0], [6.866, 6.178, 6.055], [8.13, 7.092, 9.583], [10.315, 10.327, 1.801], [2.032, 3.146, 3.605], [5.174, 5.258, 8.89], [10.279, 5.135, 1.401]]}}, "run_times": ["melt and quench on the learned potential PET-MAD-S 1.6 (with VASP's single points, to correct its pressure), 6 runs (96 to 99 atoms): 5,171 to 6,108 s each on 4 vCPUs (AMD EPYC).", "r²SCAN+rVV10 relaxation in VASP, 6 runs (96 to 99 atoms): 289 to 418 s each on 16 vCPUs (AMD EPYC, Intel Xeon).", "r²SCAN response to a field in VASP, 4 runs (96 to 99 atoms): 794 to 1,139 s each on 16 vCPUs (AMD EPYC, Intel Xeon).", "r²SCAN+rVV10 force constants in VASP, 4 runs (96 to 99 atoms): 323 to 560 s each on 16 vCPUs (AMD EPYC, Intel Xeon).", "r²SCAN+rVV10 elastic constants in VASP, 6 runs (96 to 99 atoms): 677 to 1,140 s each on 16 vCPUs (AMD EPYC, Intel Xeon).", "HSE06 levels in VASP, 4 runs (96 to 99 atoms): 111 to 162 s each on 16 vCPUs (AMD EPYC, Intel Xeon).", "r²SCAN optical spectrum in VASP, 4 runs (96 to 99 atoms): 536 to 755 s each on 16 vCPUs (AMD EPYC, Intel Xeon)."]}